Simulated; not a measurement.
{"material": "amorphous SiO₂/largely crystalline HfO₂ with an oxide layer of 50% Dy and 50% P", "family": "dipole layers between amorphous silica and largely crystalline hafnia", "design": {"dopant": "Dy", "codopant": "P", "share": 50}, "added_cations_1e14_per_cm2": {"Dy": 3.63, "P": 3.63}, "method": "Learned potentials made this structure. NEP89 quenched the two films, and PET-MAD relaxed them, and then, with every mass set to 25 u, melted the middle of the stack at 5000 K, held it at 3200 K for 4.5 ps, cooled it to 1400 K in 9 ps and then to 100 K, and relaxed it. r²SCAN in our DFT code at 500 eV (PAW, Γ point, dipole correction) then relaxed it for up to 12 steps, towards 0.12 eV/Å. Atoms tagged 0 stayed where the potentials put them, and those tagged 2 moved as one body. The undoped stacks' and crystalline oxides' values were calculated beforehand in our DFT code, with the same PAW files. A threshold shift is the vacuum step of a blank, which is the same stack with a layer of HfO₂, less this stack's. The learned potential is poor for open 4f shells, so it melted Y in place of Dy, and only the DFT relaxation tells the two apart. There Dy is trivalent, with its 4f electrons held in the core, so their levels are left out of the gap. In trials with P alone, no chain of bonds joined the silica to the hafnia in 3 of 16 cells. The shift of such a cell is that of two separate faces with the oxide between them, and not of a bonded gate stack.", "check_against_measurements": "This method missed its check: for six elements, differences between mean shifts were 0.32 V off, where 0.25 was allowed and predicting no change gives 0.44. That supports a large change's direction, and not its size. The other quantities are unchecked. Measured with Dy alone, in other stacks: about −0.25 V from a 1 nm cap, of which an unknown share reached the interface (Van Elshocht et al., Journal of Vacuum Science and Technology B 27, 209, 2009). No measured shift was compared for P.", "limits": "There is no silicon channel, gate metal or fixed charge, and the layer was put at the interface by hand. The potentials have no explicit long-range electrostatics. PET-MAD's energies favour large dipoles more than r²SCAN's do, so it probably exaggerates differences between layers. The slab's free faces can set its gap. The melt's height is fixed by an assumed volume for each oxide, which the added thickness mostly repeats.", "note": "This is one small glass. Its step scatters from glass to glass by 0.6 to 1.2 V, depending on the layer, so only the mean of many is a prediction. A state's shares are as our DFT code divides it among the atoms, and another division would give other shares.", "caution": "Some of these results are doubtful; see the notes after them.", "zero_of_the_shifts": "The blank only adds HfO₂ to HfO₂, which should shift nothing, yet its vacuum step lies 0.26 ± 0.05 V from that of the stack with no layer, for an unknown cause. So the zero of these shifts is unsure by about that much, and those from the blank were mostly more negative than the measured ones. This layer's mean shift is negative from the blank and positive from the stack with no layer, so the calculation doesn't show which way it moves a threshold.", "threshold_shift_of_all_cells_V": {"mean": -0.204, "standard_error": 0.08, "cells": 128, "mean_from_the_stack_with_no_layer": 0.061}, "r2SCAN": {"vacuum_step_hafnia_less_silica_eV": -1.104, "slab_gap_eV": 4.169, "highest_filled_state_shares": {"Si": 0.0, "O": 0.96, "Hf": 0.04, "P": 0.0, "Dy": 0.0}, "lowest_empty_state_shares": {"Si": 0.0, "O": 0.41, "Hf": 0.54, "P": 0.01, "Dy": 0.04}, "threshold_shift_V": 0.253, "largest_force_left_eV_per_angstrom": 0.496, "dopants": {"Dy": {"effective_coordination_number": 4.98, "oxygen_bond_angstrom": 2.242, "share_of_its_oxygens_on_Si": 0.24, "share_of_its_oxygens_on_Hf": 0.62}, "P": {"effective_coordination_number": 3.97, "oxygen_bond_angstrom": 1.54, "share_of_its_oxygens_on_Si": 0.06, "share_of_its_oxygens_on_Hf": 0.62}}, "Si_O_Si_bridges": 45, "oxygens_on_one_Si": 6, "O_O_bonds": 0}, "structure_from_the_learned_potentials": {"cell_angstrom": [10.5, 10.5, 30.0], "elements": "Si O Si O O O O O O Si O O O O Si Si O Si O Si O O O O Si O Si Si O O Si O O Si Si Si O O O Si O Si O O O Si Si Si Si O O O O O O O O O O O Si Si O O Si O O Si O O O O O O O Hf Hf O O Hf O O O Hf O O Hf O Hf O O Hf O Hf O O Hf Hf O O Hf O O Hf O O O O Hf Hf Hf O O O O O Hf O Hf O O O O O O O O Hf Hf O O O Hf Hf Hf O O O O O O Hf Hf O P Dy O O O P O O O O O Dy O O O P O P O O O Dy O Dy", "tags": "000101000011010100011110011110011111011001010010000110010001110111100011112121111121212121212111112212112121222211122122222112111221221212221222111111111111111111111111", "positions_angstrom": [[9.522, 5.212, 6.505], [1.116, 10.161, 7.716], [8.882, 2.516, 6.498], [2.433, 6.747, 12.3], [2.77, 6.05, 5.673], [8.575, 2.998, 12.823], [8.828, 3.955, 5.721], [6.67, 3.954, 9.071], [2.35, 8.626, 5.791], [1.227, 9.735, 6.126], [2.932, 4.461, 16.137], [0.446, 4.154, 14.188], [7.623, 1.512, 6.231], [4.638, 8.274, 10.182], [9.323, 7.994, 6.445], [3.43, 4.39, 9.241], [2.025, 3.406, 5.41], [4.542, 7.228, 8.956], [2.175, 1.933, 7.461], [3.051, 0.232, 11.085], [8.596, 1.195, 10.726], [0.77, 1.79, 9.629], [2.494, 1.683, 11.588], [5.944, 7.46, 8.137], [6.15, 8.318, 6.757], [4.643, 0.085, 11.384], [8.605, 5.797, 11.258], [10.092, 7.983, 9.56], [2.868, 0.254, 9.471], [8.635, 5.38, 7.873], [1.447, 2.0, 6.004], [6.947, 9.648, 10.352], [6.413, 2.411, 11.069], [6.69, 7.232, 12.965], [9.964, 3.89, 12.94], [1.479, 2.698, 10.798], [1.71, 0.561, 5.283], [4.321, 3.083, 9.568], [7.989, 7.803, 13.764], [3.375, 7.465, 6.241], [9.518, 6.581, 5.663], [7.709, 1.885, 11.934], [7.717, 8.217, 6.337], [4.252, 5.754, 9.585], [3.365, 7.484, 7.866], [2.111, 4.739, 6.386], [1.59, 7.984, 11.729], [8.258, 4.146, 8.848], [6.875, 0.624, 7.398], [3.033, 4.495, 7.682], [9.944, 7.774, 7.951], [7.205, 0.789, 12.968], [0.385, 3.244, 11.795], [5.924, 9.937, 6.85], [8.842, 2.826, 8.096], [1.065, 7.718, 10.174], [4.935, 7.755, 5.786], [0.576, 4.932, 6.885], [10.242, 9.147, 5.757], [9.038, 7.031, 10.351], [8.322, 10.357, 9.854], [5.861, 2.661, 9.564], [5.98, 1.523, 8.39], [9.652, 9.477, 9.994], [5.551, 9.294, 11.051], [8.764, 4.466, 10.346], [5.952, 8.572, 12.451], [1.67, 0.915, 8.613], [10.326, 1.927, 6.126], [8.086, 10.448, 8.243], [2.142, 4.06, 10.177], [2.321, 9.454, 11.739], [1.347, 7.001, 15.129], [4.39, 6.878, 16.321], [1.329, 4.609, 24.712], [9.96, 7.801, 14.399], [8.334, 6.054, 23.182], [7.999, 8.769, 20.502], [4.544, 8.113, 20.186], [10.099, 1.864, 20.192], [8.558, 9.412, 17.97], [8.578, 0.816, 20.97], [6.577, 2.219, 22.706], [1.534, 3.001, 16.907], [1.322, 2.166, 24.65], [4.964, 5.859, 21.088], [3.078, 3.462, 24.289], [2.67, 4.49, 20.293], [6.579, 3.468, 24.293], [8.119, 4.591, 17.751], [4.832, 9.86, 24.709], [2.856, 2.488, 20.517], [10.076, 7.461, 22.691], [3.173, 6.645, 20.546], [7.818, 0.985, 16.11], [10.022, 6.624, 18.891], [8.174, 6.465, 17.647], [9.761, 7.666, 20.644], [6.582, 10.188, 22.896], [8.335, 9.866, 24.707], [9.599, 0.297, 16.828], [3.082, 4.932, 22.897], [2.578, 6.88, 18.596], [7.699, 10.464, 19.357], [10.079, 10.188, 22.885], [9.845, 3.785, 20.29], [3.077, 2.211, 22.701], [5.847, 8.72, 15.671], [4.832, 0.803, 23.187], [10.082, 8.715, 24.275], [1.33, 0.8, 23.174], [10.071, 2.215, 22.695], [6.906, 6.455, 16.054], [5.326, 3.332, 16.191], [8.268, 6.291, 21.018], [8.33, 2.173, 24.658], [4.832, 6.051, 23.186], [0.778, 8.932, 19.99], [3.083, 8.714, 24.279], [6.592, 7.467, 22.7], [3.086, 7.46, 22.696], [3.084, 10.184, 22.888], [4.826, 4.612, 24.717], [0.282, 8.181, 12.689], [1.108, 6.352, 21.012], [1.332, 7.418, 24.645], [3.919, 1.931, 18.782], [1.006, 6.821, 17.064], [0.731, 4.853, 19.523], [8.342, 7.423, 24.657], [6.581, 4.939, 22.903], [2.796, 9.799, 18.682], [8.33, 0.807, 23.18], [1.331, 6.046, 23.178], [6.446, 7.246, 20.6], [4.825, 2.169, 24.663], [1.386, 2.829, 18.95], [4.837, 7.419, 24.655], [8.331, 4.617, 24.714], [10.081, 4.933, 22.893], [6.532, 7.256, 18.605], [6.587, 8.716, 24.285], [10.077, 3.463, 24.285], [1.333, 9.86, 24.7], [1.301, 9.626, 18.717], [7.359, 10.008, 14.556], [0.5, 0.434, 18.591], [0.128, 1.902, 16.235], [3.131, 2.105, 15.939], [5.103, 1.219, 19.433], [8.825, 1.524, 18.493], [9.541, 9.596, 15.116], [9.599, 6.949, 16.287], [5.559, 6.693, 14.057], [0.757, 4.842, 17.469], [2.322, 5.344, 13.919], [0.86, 8.879, 17.415], [7.104, 6.15, 11.846], [3.944, 3.734, 14.056], [3.949, 3.378, 15.535], [6.407, 1.996, 19.24], [5.663, 7.181, 15.561], [5.561, 10.322, 18.889], [9.518, 5.465, 12.567], [1.38, 1.263, 21.036], [7.209, 2.789, 17.239], [4.62, 1.158, 20.904], [4.428, 8.376, 18.06]]}, "structure_after_r2SCAN": {"cell_angstrom": [10.5, 10.5, 30.0], "elements": "Si O Si O O O O O O Si O O O O Si Si O Si O Si O O O O Si O Si Si O O Si O O Si Si Si O O O Si O Si O O O Si Si Si Si O O O O O O O O O O O Si Si O O Si O O Si O O O O O O O Hf Hf O O Hf O O O Hf O O Hf O Hf O O Hf O Hf O O Hf Hf O O Hf O O Hf O O O O Hf Hf Hf O O O O O Hf O Hf O O O O O O O O Hf Hf O O O Hf Hf Hf O O O O O O Hf Hf O P Dy O O O P O O O O O Dy O O O P O P O O O Dy O Dy", "tags": "000101000011010100011110011110011111011001010010000110010001110111100011112121111121212121212111112212112121222211122122222112111221221212221222111111111111111111111111", "positions_angstrom": [[9.522, 5.212, 6.505], [1.116, 10.161, 7.716], [8.882, 2.516, 6.498], [2.29, 6.791, 12.409], [2.77, 6.05, 5.673], [8.479, 2.863, 12.795], [8.828, 3.955, 5.721], [6.67, 3.954, 9.071], [2.35, 8.626, 5.791], [1.227, 9.735, 6.126], [2.5, 4.083, 16.172], [0.182, 3.755, 14.412], [7.623, 1.512, 6.231], [4.526, 8.327, 10.115], [9.323, 7.994, 6.445], [3.408, 4.395, 9.248], [2.025, 3.406, 5.41], [4.542, 7.228, 8.956], [2.175, 1.933, 7.461], [2.954, 0.211, 11.132], [8.55, 1.15, 10.704], [0.769, 1.806, 9.637], [2.436, 1.674, 11.625], [5.944, 7.46, 8.137], [6.15, 8.318, 6.757], [4.543, 0.045, 11.456], [8.587, 5.665, 11.252], [10.051, 7.922, 9.574], [2.831, 0.24, 9.51], [8.635, 5.38, 7.873], [1.447, 2.0, 6.004], [6.837, 9.673, 10.285], [6.354, 2.372, 11.056], [6.405, 6.954, 12.697], [9.851, 3.709, 13.027], [1.45, 2.709, 10.833], [1.71, 0.561, 5.283], [4.306, 3.09, 9.546], [7.612, 7.404, 13.649], [3.375, 7.465, 6.241], [9.518, 6.581, 5.663], [7.615, 1.764, 11.908], [7.717, 8.217, 6.337], [4.24, 5.762, 9.604], [3.365, 7.484, 7.866], [2.111, 4.739, 6.386], [1.435, 7.993, 11.788], [8.258, 4.146, 8.848], [6.875, 0.624, 7.398], [3.033, 4.495, 7.682], [9.944, 7.774, 7.951], [7.102, 0.619, 12.867], [0.403, 3.277, 11.895], [5.924, 9.937, 6.85], [8.842, 2.826, 8.096], [1.022, 7.704, 10.202], [4.935, 7.755, 5.786], [0.576, 4.932, 6.885], [10.242, 9.147, 5.757], [9.048, 6.91, 10.374], [8.267, 10.315, 9.846], [5.842, 2.666, 9.55], [5.98, 1.523, 8.39], [9.545, 9.381, 10.039], [5.454, 9.306, 10.99], [8.829, 4.358, 10.34], [5.855, 8.428, 12.296], [1.67, 0.915, 8.613], [10.326, 1.927, 6.126], [8.086, 10.448, 8.243], [2.124, 4.06, 10.196], [2.17, 9.467, 11.794], [0.772, 6.67, 15.08], [3.595, 6.587, 15.55], [0.444, 3.992, 24.434], [9.563, 7.474, 14.202], [7.449, 5.437, 22.904], [7.129, 8.162, 20.251], [3.727, 7.541, 19.954], [9.214, 1.286, 20.03], [7.764, 8.811, 17.743], [7.69, 0.194, 20.739], [5.692, 1.601, 22.428], [0.695, 2.738, 16.306], [0.437, 1.549, 24.372], [4.1, 5.263, 20.803], [2.193, 2.844, 24.011], [1.841, 3.935, 20.025], [5.694, 2.851, 24.015], [7.388, 4.186, 17.457], [3.947, 9.243, 24.431], [1.993, 1.924, 20.117], [9.191, 6.844, 22.413], [2.312, 6.07, 20.297], [7.138, 0.458, 15.972], [9.192, 6.126, 18.618], [7.386, 6.056, 17.31], [8.902, 7.078, 20.392], [5.697, 9.571, 22.618], [7.45, 9.249, 24.429], [8.93, -0.236, 16.721], [2.197, 4.315, 22.619], [1.832, 6.415, 18.325], [6.848, 9.857, 19.1], [9.193, 9.57, 22.607], [9.008, 3.21, 20.004], [2.192, 1.594, 22.423], [5.318, 8.326, 15.303], [3.947, 0.186, 22.909], [9.197, 8.098, 23.997], [0.445, 0.183, 22.896], [9.186, 1.598, 22.417], [6.07, 5.951, 15.756], [4.672, 2.643, 16.103], [7.414, 5.685, 20.736], [7.445, 1.556, 24.38], [3.947, 5.434, 22.908], [-0.019, 8.355, 19.838], [2.198, 8.097, 24.001], [5.707, 6.849, 22.422], [2.2, 6.843, 22.418], [2.199, 9.567, 22.61], [3.941, 3.995, 24.439], [0.057, 8.131, 12.654], [0.244, 5.74, 20.723], [0.446, 6.801, 24.366], [3.134, 1.369, 18.437], [0.177, 6.405, 16.938], [-0.091, 4.232, 19.21], [7.456, 6.805, 24.379], [5.696, 4.322, 22.625], [1.998, 9.292, 18.573], [7.445, 0.19, 22.902], [0.446, 5.429, 22.9], [5.605, 6.623, 20.321], [3.94, 1.552, 24.385], [0.63, 2.36, 18.521], [3.952, 6.802, 24.377], [7.446, 4.0, 24.436], [9.196, 4.316, 22.615], [5.667, 6.717, 18.311], [5.702, 8.099, 24.007], [9.192, 2.845, 24.007], [0.448, 9.243, 24.422], [0.506, 9.126, 18.614], [6.904, 9.646, 14.298], [-0.317, -0.08, 18.53], [-0.64, 1.375, 16.051], [2.347, 1.795, 15.482], [4.269, 0.644, 19.141], [8.013, 0.943, 18.329], [9.01, 9.212, 14.957], [8.868, 6.543, 15.997], [5.128, 6.391, 13.568], [-0.019, 4.441, 17.183], [2.276, 5.399, 14.037], [0.046, 8.47, 17.268], [7.001, 5.929, 11.611], [3.544, 3.576, 14.017], [3.356, 2.992, 15.422], [5.603, 1.379, 19.004], [5.039, 6.841, 15.094], [4.716, 9.733, 18.609], [9.41, 5.331, 12.662], [0.533, 0.744, 20.769], [6.566, 2.269, 17.108], [3.742, 0.583, 20.594], [3.603, 7.831, 17.851]]}, "notes_on_the_results": {"known_limit": "Where our DFT code holds a lanthanide's 4f shell in the core, it uses pslibrary's PAW files with an added f projector. That projector was set by agreement with VASP, so a repeat in VASP isn't wholly independent. "}, "run_times": ["melt and quench of 2 cells with the learned potential PET-MAD, 64 runs (168 atoms): 2,572 to 6,268 s each on 4 vCPUs (AMD EPYC, Intel Xeon).", "r²SCAN relaxation in our DFT code, 128 runs (168 atoms): 143 to 1,090 s each on 16 vCPUs (AMD EPYC, Intel Xeon).", "HSE06 single point in our DFT code, 4 runs (168 atoms): 658 to 1,428 s each on 16 vCPUs (AMD EPYC, Intel Xeon)."]}